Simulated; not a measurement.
{"material": "I4/mcm W₅Si₃(110) on Pmmn RuB₂(001)", "family": "joints between two conductors", "design": {"substrate": "RuB2", "film": "W5Si3", "fit": 1}, "method": "One abrupt interface between two stoichiometric slabs in vacuum, at 0 K, with the film strained to the substrate. Indices are on the axes of each space group's standard setting. Each crystal was relaxed beforehand in r²SCAN+rVV10 in VASP. The learned potential PET-MAD ranked its faces and endings, and with D3 chose the arrangement, and but for magnetic metals and some other magnets set the film's thinning and inner displacements and each slab's far face, which DFT holds as they are. r²SCAN+rVV10 in our DFT code (PAW, 480 eV, dipole correction) relaxed up to 6 Å on each side of the interface, and the same atoms of each slab alone, for up to three pairs of endings. The values are those of the pair with the highest work of separation less the cost of its two cuts, which is the potential's less what the bare slabs gain in DFT.", "check_against_measurements": {"summary": "The works were compared with published values for 30 pairs. The 6 pairs of solid elements, whose values rest on estimated surface energies, were 0.27 J/m² off (root mean square), but the 24 of a metal on a carbide, nitride or boride, mostly measured as liquid drops and then raised by 28% (the median by which the solid metals' calculated surface energies exceed their liquids' measured surface tensions), were 1.3 J/m² too high on average, and their differences hardly beat predicting none (1.15 against 1.26 J/m²). The work functions of 41 faces, nearly all of elements, were 0.31 eV off, and 0.11 eV too low on average. Works between other compounds, and the distance, are unchecked. About a fifth of the library was added after this comparison: most of its magnets, ordered alloys and semimetals, every crystal of over 24 atoms, and those with Pr, Nd or a noble gas.", "properties": {"work of separation": {"bar": "missed, with an error in a change of 1.18 J/m², against a bar of 0.45 and 1.44 for predicting no change", "least_change_taken_as_resolved": "1.45 J/m²"}, "contact potential": {"bar": "missed, with an error in a change of 0.41 eV, against a bar of 0.30 and 0.82 for predicting no change", "least_change_taken_as_resolved": "0.45 eV"}}}, "warnings": ["Nothing tests how far the two crystals would react in time, or whether this interface could be grown. Other faces, endings or oxygen contents can give very different values."], "substrate": {"formula": "RuB2", "space_group": "Pmmn", "lattice_lengths_A": [2.861, 4.645, 4.038], "face": "(001)", "cells_in_the_ending": 1, "outer_planes_before_relaxing": "Ru, B₂ at 0.8 Å, B₂ at 2.0 Å, Ru at 2.8 Å", "on_the_relaxed_bare_face": "each element's outermost atom lies at a depth of 0.0 Å for Ru and 0.7 Å for B", "bare_work_function_eV": 3.6}, "film": {"formula": "W5Si3", "space_group": "I4/mcm", "lattice_lengths_A": [9.595, 9.595, 4.925], "face": "(110)", "cells_in_the_ending": 1, "outer_planes_before_relaxing": "W₂Si, W₂ at 1.0 Å, W₂Si₂ at 2.4 Å", "on_the_relaxed_bare_face": "each element's outermost atom lies at a depth of 0.0 Å for Si and 0.3 Å for W", "note": "The lattice lengths are the unstrained crystal's, and the bare levels the strained film's.", "bare_work_function_eV": 4.69}, "fit": "2 cells of W₅Si₃(110) on 5 of RuB₂(001), with [1-1-1] along [2-10], in 66.4 Å² and 154 atoms; the film is strained by +2.4% and −2.9% in the plane and +0.3% along its normal", "values": {"work_of_separation_J_per_m2": 4.81, "shortest_distance_across_A": 2.22, "contact_potential_eV": 1.1}, "standard_errors": {}, "definitions": {"work_of_separation_J_per_m2": "The energy to part the interface into two relaxed slabs, with the film still strained.", "shortest_distance_across_A": "The shortest distance between an atom of the substrate and one of the film.", "contact_potential_eV": "The film's work function less the substrate's, on the bare faces that join."}, "search": ["the learned potential PET-MAD, with D3's dispersion, relaxed 30 placings of 3 pairs of endings, and has a work of separation of 4.85 J/m² for this one", "RuB₂ ends, before relaxing and in one cell of its face, in Ru, B₂ at 0.8 Å, B₂ at 2.0 Å, Ru at 2.8 Å", "W₅Si₃ ends, before relaxing and in one cell of its face, in W₂Si, W₂ at 1.0 Å, W₂Si₂ at 2.4 Å"], "other_endings": ["in the same DFT with W₅Si₃ ending in Si, W₂Si at 1.0 Å, W₂ at 2.0 Å (the cut goes through a plane of Si₂, and leaves it partly filled, with Si), which ranks 1.13 J/m² behind: contact potential +1.40 eV and work of separation 3.84 J/m², with a bare work function of 5.00 eV for W₅Si₃ and Si–B nearest across (its joined cell's furthest atom, of Si, moved 0.20 Å)"], "bonding": "shortest distance across 2.22 Å (Si–Ru, the film's atom first); contacts within 1.17 times their covalent radii and 0.7 Å of both atoms' shortest: Si–Ru 6.0 per nm² at 2.22–2.56 Å, W–B 18.1 per nm² at 2.27–2.71 Å, W–Ru 18.1 per nm² at 2.64–2.91 Å", "structure": {"cell_A": [[-5.722, 4.645, 0.0], [-2.861, -9.29, 0.0], [0.0, 0.0, 38.4]], "symbols": "Ru B B B B Ru Ru B B B B Ru Ru B B B B Ru Ru B B B B Ru Ru B B B B Ru Ru B B B B Ru Ru B B B B Ru Ru B B B B Ru Ru B B B B Ru Ru B B B B Ru Ru B B B B Ru Ru B B B B Ru Ru B B B B Ru Ru B B B B Ru Ru B B B B Ru Si Si W W Si W W W W Si Si W W Si W W Si Si W W Si W W W W Si Si W W Si W W Si Si W W Si W W W W Si Si W W Si W W Si Si W W Si W W W W Si Si W W Si W W", "substrate_atoms": 90, "positions_from_the_learned_potential_A": [[-4.29, -2.32, 6.78], [-5.72, -3.8, 7.45], [-5.72, -0.85, 7.45], [-4.29, -3.26, 8.6], [-4.29, -1.39, 8.6], [-5.72, -4.64, 9.49], [-4.29, -2.32, 10.67], [-5.72, -3.74, 11.52], [-5.72, -0.91, 11.52], [-4.29, -3.23, 12.63], [-4.29, -1.42, 12.63], [-5.72, -4.64, 13.47], [-4.28, -2.33, 14.66], [-5.73, -3.7, 15.49], [-5.73, -0.94, 15.5], [-4.24, -3.21, 16.64], [-4.31, -1.48, 16.65], [-5.64, -4.6, 17.39], [-4.29, 2.32, 6.78], [-5.72, 0.85, 7.45], [-5.72, 3.8, 7.45], [-4.29, 1.39, 8.6], [-4.29, 3.26, 8.6], [-5.72, 0.0, 9.49], [-4.29, 2.32, 10.67], [-5.72, 0.91, 11.52], [-5.72, 3.74, 11.52], [-4.29, 1.42, 12.63], [-4.29, 3.23, 12.63], [-5.72, -0.0, 13.47], [-4.3, 2.32, 14.72], [-5.72, 0.92, 15.53], [-5.72, 3.76, 15.56], [-4.3, 1.44, 16.75], [-4.29, 3.2, 16.76], [-5.82, -0.05, 17.39], [-1.43, -2.32, 6.78], [-2.86, -3.8, 7.45], [-2.86, -0.85, 7.45], [-1.43, -3.26, 8.6], [-1.43, -1.39, 8.6], [-2.86, -4.64, 9.49], [-1.43, -2.32, 10.67], [-2.86, -3.74, 11.52], [-2.86, -0.91, 11.52], [-1.43, -3.23, 12.63], [-1.43, -1.42, 12.63], [-2.86, -4.65, 13.48], [-1.41, -2.32, 14.69], [-2.84, -3.72, 15.58], [-2.85, -0.96, 15.54], [-1.38, -3.14, 16.79], [-1.33, -1.43, 16.75], [-2.87, -4.65, 17.52], [-4.29, -6.97, 6.78], [-2.86, 0.85, 7.45], [-5.72, -5.49, 7.45], [-4.29, -7.9, 8.6], [-4.29, -6.03, 8.6], [-2.86, 0.0, 9.49], [-4.29, -6.97, 10.67], [-2.86, 0.91, 11.52], [-5.72, -5.55, 11.52], [-4.29, -7.87, 12.63], [-4.29, -6.06, 12.63], [-2.86, -0.0, 13.48], [-4.32, -6.97, 14.69], [-2.87, 0.88, 15.56], [-5.73, -5.57, 15.53], [-4.4, -7.86, 16.75], [-4.35, -6.15, 16.8], [-2.9, -0.12, 17.45], [-7.15, -2.32, 6.78], [-2.86, -8.44, 7.45], [-2.86, -5.49, 7.45], [-7.15, -3.26, 8.6], [-7.15, -1.39, 8.6], [-8.58, -4.64, 9.49], [-7.15, -2.32, 10.67], [-2.86, -8.38, 11.52], [-2.86, -5.55, 11.52], [-7.15, -3.23, 12.63], [-7.15, -1.42, 12.63], [-8.58, -4.65, 13.48], [-7.18, -2.31, 14.65], [-2.88, -8.33, 15.53], [-2.9, -5.57, 15.58], [-7.14, -3.16, 16.64], [-7.21, -1.43, 16.64], [-8.54, -4.53, 17.44], [-2.16, -2.33, 31.62], [-2.87, -4.65, 31.6], [-7.73, -4.18, 30.48], [-5.17, -5.12, 30.49], [-5.73, -2.32, 30.51], [-3.51, -3.12, 29.55], [-2.23, -6.18, 29.54], [-6.8, -5.81, 28.12], [-6.1, -3.48, 28.12], [-2.93, -8.53, 28.16], [-4.25, -5.41, 28.16], [-2.28, -6.15, 26.79], [-3.47, -3.14, 26.79], [-5.73, -2.32, 25.87], [-5.16, -5.11, 25.76], [-7.74, -4.18, 25.76], [-2.87, -4.64, 24.75], [-2.16, -2.32, 24.75], [-7.04, -1.85, 23.73], [-4.43, -2.79, 23.72], [-6.44, -4.6, 23.68], [-4.18, -5.43, 22.7], [-3.01, -8.44, 22.72], [-6.07, -3.48, 21.35], [-6.83, -5.8, 21.49], [-2.22, -6.23, 21.26], [-3.52, -3.07, 21.26], [-3.14, -8.54, 20.12], [-4.19, -5.3, 19.91], [-6.77, -4.79, 19.3], [-4.35, -2.48, 18.79], [-7.1, -2.17, 18.79], [-3.59, -6.97, 31.62], [-1.44, -0.0, 31.6], [-6.3, 0.47, 30.48], [-3.74, -0.47, 30.49], [-4.3, 2.32, 30.51], [-2.08, 1.53, 29.55], [-0.8, -1.53, 29.54], [-5.37, -1.16, 28.12], [-4.67, 1.16, 28.12], [-1.5, -3.88, 28.16], [-2.82, -0.77, 28.16], [-0.85, -1.5, 26.79], [-2.04, 1.5, 26.79], [-4.3, 2.32, 25.87], [-3.73, -0.47, 25.76], [-6.31, 0.47, 25.76], [-1.44, -0.0, 24.75], [-3.59, -6.97, 24.75], [-5.62, 2.8, 23.77], [-2.98, 1.84, 23.77], [-5.03, -0.05, 23.68], [-2.73, -0.85, 22.73], [-1.56, -3.86, 22.7], [-4.64, 1.16, 21.49], [-5.39, -1.17, 21.35], [-0.72, -1.7, 21.32], [-2.17, 1.69, 21.32], [-1.55, -4.0, 19.92], [-2.61, -0.75, 20.12], [-4.69, 0.15, 19.3], [-2.92, 2.15, 18.82], [-5.69, 2.49, 18.82]], "relaxed_positions_A": [[-4.29, -2.32, 6.78], [-5.72, -3.8, 7.45], [-5.72, -0.85, 7.45], [-4.29, -3.26, 8.6], [-4.29, -1.39, 8.6], [-5.72, -4.64, 9.49], [-4.29, -2.32, 10.67], [-5.72, -3.74, 11.52], [-5.72, -0.91, 11.52], [-4.29, -3.23, 12.63], [-4.29, -1.42, 12.63], [-5.73, -4.64, 13.48], [-4.28, -2.33, 14.66], [-5.72, -3.7, 15.5], [-5.73, -0.94, 15.5], [-4.25, -3.21, 16.64], [-4.31, -1.49, 16.66], [-5.64, -4.61, 17.4], [-4.29, 2.32, 6.78], [-5.72, 0.85, 7.45], [-5.72, 3.8, 7.45], [-4.29, 1.39, 8.6], [-4.29, 3.26, 8.6], [-5.72, 0.0, 9.49], [-4.29, 2.32, 10.67], [-5.72, 0.91, 11.52], [-5.72, 3.74, 11.52], [-4.29, 1.42, 12.63], [-4.29, 3.23, 12.63], [-5.72, -0.0, 13.48], [-4.29, 2.32, 14.72], [-5.73, 0.93, 15.53], [-5.73, 3.76, 15.57], [-4.3, 1.45, 16.76], [-4.28, 3.2, 16.76], [-5.81, -0.03, 17.4], [-1.43, -2.32, 6.78], [-2.86, -3.8, 7.45], [-2.86, -0.85, 7.45], [-1.43, -3.26, 8.6], [-1.43, -1.39, 8.6], [-2.86, -4.64, 9.49], [-1.43, -2.32, 10.67], [-2.86, -3.74, 11.52], [-2.86, -0.91, 11.52], [-1.43, -3.23, 12.63], [-1.43, -1.42, 12.63], [-2.86, -4.64, 13.49], [-1.41, -2.32, 14.7], [-2.83, -3.71, 15.57], [-2.84, -0.96, 15.55], [-1.38, -3.12, 16.84], [-1.33, -1.42, 16.78], [-2.86, -4.65, 17.52], [-4.29, -6.97, 6.78], [-2.86, 0.85, 7.45], [-5.72, -5.49, 7.45], [-4.29, -7.9, 8.6], [-4.29, -6.03, 8.6], [-2.86, 0.0, 9.49], [-4.29, -6.97, 10.67], [-2.86, 0.91, 11.52], [-5.72, -5.55, 11.52], [-4.29, -7.87, 12.63], [-4.29, -6.06, 12.63], [-2.86, -0.0, 13.49], [-4.31, -6.97, 14.7], [-2.86, 0.88, 15.57], [-5.72, -5.57, 15.53], [-4.4, -7.87, 16.78], [-4.35, -6.17, 16.84], [-2.94, -0.12, 17.48], [-7.15, -2.32, 6.78], [-2.86, -8.44, 7.45], [-2.86, -5.49, 7.45], [-7.15, -3.26, 8.6], [-7.15, -1.39, 8.6], [-8.58, -4.64, 9.49], [-7.15, -2.32, 10.67], [-2.86, -8.38, 11.52], [-2.86, -5.55, 11.52], [-7.15, -3.23, 12.63], [-7.15, -1.42, 12.63], [-8.58, -4.64, 13.49], [-7.17, -2.32, 14.65], [-2.88, -8.33, 15.55], [-2.89, -5.58, 15.57], [-7.14, -3.16, 16.66], [-7.2, -1.44, 16.64], [-8.51, -4.52, 17.48], [-2.15, -2.33, 31.66], [-2.87, -4.65, 31.64], [-7.73, -4.18, 30.52], [-5.16, -5.12, 30.53], [-5.73, -2.32, 30.55], [-3.51, -3.12, 29.59], [-2.23, -6.18, 29.58], [-6.8, -5.81, 28.16], [-6.09, -3.48, 28.16], [-2.92, -8.53, 28.2], [-4.25, -5.41, 28.2], [-2.28, -6.15, 26.83], [-3.46, -3.14, 26.83], [-5.73, -2.32, 25.91], [-5.15, -5.11, 25.8], [-7.74, -4.18, 25.8], [-2.87, -4.65, 24.79], [-2.15, -2.32, 24.79], [-7.03, -1.86, 23.76], [-4.43, -2.79, 23.76], [-6.43, -4.6, 23.7], [-4.17, -5.43, 22.73], [-3.01, -8.44, 22.73], [-6.08, -3.48, 21.39], [-6.83, -5.8, 21.5], [-2.19, -6.22, 21.28], [-3.54, -3.07, 21.28], [-3.13, -8.53, 20.15], [-4.17, -5.31, 19.95], [-6.75, -4.79, 19.32], [-4.34, -2.47, 18.79], [-7.11, -2.17, 18.79], [-3.58, -6.97, 31.66], [-1.44, -0.0, 31.64], [-6.3, 0.47, 30.52], [-3.73, -0.47, 30.53], [-4.3, 2.32, 30.55], [-2.08, 1.53, 29.59], [-0.8, -1.53, 29.58], [-5.37, -1.16, 28.16], [-4.66, 1.16, 28.16], [-1.49, -3.89, 28.2], [-2.82, -0.77, 28.2], [-0.84, -1.51, 26.83], [-2.03, 1.5, 26.83], [-4.3, 2.32, 25.91], [-3.72, -0.47, 25.8], [-6.31, 0.47, 25.8], [-1.44, -0.0, 24.79], [-3.58, -6.97, 24.79], [-5.61, 2.81, 23.8], [-2.98, 1.83, 23.8], [-5.02, -0.05, 23.7], [-2.72, -0.85, 22.74], [-1.56, -3.86, 22.73], [-4.63, 1.16, 21.51], [-5.38, -1.17, 21.39], [-0.71, -1.69, 21.35], [-2.16, 1.69, 21.34], [-1.56, -3.98, 19.95], [-2.61, -0.75, 20.15], [-4.7, 0.15, 19.32], [-2.92, 2.15, 18.84], [-5.68, 2.5, 18.84]], "largest_force_eV_per_A": 0.05}, "run_times": ["structure search with the learned potential PET-MAD and D3 (154 atoms): 328 s on 16 vCPUs (AMD EPYC).", "r²SCAN+rVV10 relaxation of a slab in our DFT code, 5 runs (64 to 154 atoms): 61 to 338 s each on 16 vCPUs (AMD EPYC).", "r²SCAN+rVV10 single point of a slab in our DFT code, 5 runs (64 to 154 atoms): 51 to 442 s each on 16 vCPUs (AMD EPYC, Intel Xeon)."]}